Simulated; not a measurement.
{"material": "amorphous SiTiO₄ on InGaP₂", "family": "amorphous insulators on silicon, germanium and other cubic channels", "design": {"channel": "InGaP2", "host": "Si", "guest": "Ti", "share": 0.5, "nitrogen": 0}, "what": "one periodic stack of amorphous SiTiO₄ and InGaP₂(001), with two interfaces", "formula": "Ga24In24Ti23O104P40Si23", "method": "A stack is periodic, with two abrupt interfaces on InGaP₂(001), and has no native oxide, interlayer, hydrogen or fixed charge. Both of the channel's faces end in Ga and In. The insulator has just enough extra anions to take the electrons of the faces' cut bonds. The channel is an unstrained, ordered cell of eight atoms, and not a random alloy. The insulator was melted and quenched between the faces by the learned potential PET-MAD, with every mass set to 25 u, under restraints that keep the channel whole, its back bonds free of anions, the anions apart and the film unpolarised. Then r²SCAN relaxed it for up to about eight steps at one k-point, with the channel's inner planes held, and lined up the two sides by the potentials at their atoms. The insulator's edges are medians over 6 cells of the glass alone, which PET-MAD quenched and r²SCAN relaxed. They are from PBE0 with 1/ε∞ of exact exchange, in one snapshot of PET-MAD's zero-point and 300 K vibrations. The channel's edges are HSE06's at r²SCAN's lattice, with the valence edge raised as spin–orbit coupling raises r²SCAN's. The code is our DFT code, but for the channel's lattice and spin–orbit shift and the glass's ε∞, which are VASP's.", "check_against_measurements": {"summary": "This method failed its check, against internal photoemission from one group on 12 channels and photoemission from seven groups on silicon. Between channels, a change in the insulator's conduction edge over the channel's valence edge was 0.68 eV off (root mean square), where 0.5 was allowed and predicting no change gives 0.70. A change of insulator was 0.69 eV off for electrons, against 0.64, and 0.87 for holes, against 0.92. Without silica, both were about twice as far off as predicting no change. Against internal photoemission, the conduction edges of insulators other than silica lay 0.5 eV too low on silicon, on average, and 0.5 eV too high on germanium. Barriers for holes were 0.7 eV too high on average, and Al₂O₃'s and HfO₂'s on silicon 0.9 to 2.3 eV too high. Nine of the alloy channels weren't compared, SiGe among them. The channel's gap, which the barrier for electrons subtracts, is unchecked, as are the density, the permittivity and the bonds.", "properties": {}}, "caveats": ["The potential feels no long-range field, and it sets where the ions near the interface end up, and so the interface's dipole. Melting eight pairs again in r²SCAN moved their mean barriers by up to 0.7 eV, and the standard errors leave that out.", "A stack has a gap if r²SCAN gives it over 0.3 eV at its one k-point. The others are averaged in, and the mean is unsound if they are the majority.", "By our own rule, a cell is partly crystallised if its cations' strongest Bragg peak is over half a perfect crystal's. Glassy ones have 0.15 to 0.4 of it, and some lie between.", "The hybrid's gaps of these glasses can miss those of real films by about 2 eV either way. Silica's is 9.9 eV against a measured 8.9 (Afanas'ev and Stesmans, 2000)."], "this_stack": {"electron_barrier_ev": 1.79, "hole_barrier_ev": 3.048, "r2scan_gap_at_one_k_point_ev": 1.866}, "mean_of_all_stacks": {"electron_barrier_ev": 1.81, "hole_barrier_ev": 3.028, "percent_with_a_gap": 100.0}, "partly_crystallised": false, "strongest_bragg_peak_of_the_cations": 0.25, "mean_atom_of_the_channel_faces": {"bonds_to_insulator_anions": 2.188, "bonds_to_insulator_cations": 0.312, "bonds_along_the_face": 0.0, "share_with_under_four_bonds": 0.125}, "largest_force_left_ev_angstrom": 0.073, "quench_ps": 13.8, "structure_from_learned_potential": {"lattice_angstrom": [[11.355, 0.0, 0.0], [0.0, 11.355, 0.0], [0.0, 0.0, 32.689]], "sites_fractional": [["Ga", 0.9877, 0.0108, 0.4286], ["In", 0.235, 0.2212, 0.436], ["Ga", 0.0026, 0.5026, 0.4379], ["In", 0.2531, 0.7769, 0.4329], ["Ga", 0.5153, 0.9791, 0.4192], ["In", 0.7706, 0.2796, 0.443], ["Ga", 0.5314, 0.5153, 0.435], ["In", 0.7534, 0.7829, 0.4341], ["P", 0.1165, 0.3702, 0.394], ["P", 0.3949, 0.1285, 0.3891], ["P", 0.1127, 0.8895, 0.3892], ["P", 0.3912, 0.6318, 0.3954], ["P", 0.6244, 0.3763, 0.3919], ["P", 0.8778, 0.1441, 0.3899], ["P", 0.6244, 0.8599, 0.3779], ["P", 0.8948, 0.6389, 0.3943], ["Ga", 0.0028, 0.2546, 0.3468], ["In", 0.2559, 0.0066, 0.3463], ["Ga", 0.0032, 0.7545, 0.3478], ["In", 0.2545, 0.5017, 0.3509], ["Ga", 0.5055, 0.2569, 0.3474], ["In", 0.7575, 0.0092, 0.3452], ["Ga", 0.4926, 0.7391, 0.3445], ["In", 0.7579, 0.5091, 0.3501], ["P", 0.1144, 0.125, 0.3039], ["P", 0.3856, 0.375, 0.3039], ["P", 0.1144, 0.625, 0.3039], ["P", 0.3856, 0.875, 0.3039], ["P", 0.6144, 0.125, 0.3039], ["P", 0.8856, 0.375, 0.3039], ["P", 0.6144, 0.625, 0.3039], ["P", 0.8856, 0.875, 0.3039], ["Ga", 0.0, 0.0, 0.2605], ["In", 0.25, 0.25, 0.2605], ["Ga", 0.0, 0.5, 0.2605], ["In", 0.25, 0.75, 0.2605], ["Ga", 0.5, 0.0, 0.2605], ["In", 0.75, 0.25, 0.2605], ["Ga", 0.5, 0.5, 0.2605], ["In", 0.75, 0.75, 0.2605], ["P", 0.1144, 0.375, 0.2171], ["P", 0.3856, 0.125, 0.2171], ["P", 0.1144, 0.875, 0.2171], ["P", 0.3856, 0.625, 0.2171], ["P", 0.6144, 0.375, 0.2171], ["P", 0.8856, 0.125, 0.2171], ["P", 0.6144, 0.875, 0.2171], ["P", 0.8856, 0.625, 0.2171], ["Ga", 0.0, 0.25, 0.1737], ["In", 0.25, 0.0, 0.1737], ["Ga", 0.0, 0.75, 0.1737], ["In", 0.25, 0.5, 0.1737], ["Ga", 0.5, 0.25, 0.1737], ["In", 0.75, 0.0, 0.1737], ["Ga", 0.5, 0.75, 0.1737], ["In", 0.75, 0.5, 0.1737], ["P", 0.1144, 0.125, 0.1303], ["P", 0.3856, 0.375, 0.1303], ["P", 0.1144, 0.625, 0.1303], ["P", 0.3856, 0.875, 0.1303], ["P", 0.6144, 0.125, 0.1303], ["P", 0.8856, 0.375, 0.1303], ["P", 0.6144, 0.625, 0.1303], ["P", 0.8856, 0.875, 0.1303], ["Ga", 0.0044, 0.9941, 0.0879], ["In", 0.2574, 0.243, 0.088], ["Ga", 0.997, 0.502, 0.0882], ["In", 0.245, 0.7576, 0.0873], ["Ga", 0.4984, 0.0002, 0.0855], ["In", 0.7476, 0.2501, 0.0861], ["Ga", 0.5083, 0.4917, 0.088], ["In", 0.7546, 0.7435, 0.0855], ["P", 0.1198, 0.3778, 0.0503], ["P", 0.3826, 0.1185, 0.0412], ["P", 0.1154, 0.8778, 0.0416], ["P", 0.3811, 0.6196, 0.0491], ["P", 0.6094, 0.3666, 0.0429], ["P", 0.8851, 0.1128, 0.0451], ["P", 0.6206, 0.8716, 0.037], ["P", 0.8867, 0.6154, 0.0404], ["Ga", 0.0071, 0.2486, 0.0115], ["In", 0.2265, 0.0252, 0.9948], ["Ga", 0.0099, 0.7411, 0.9985], ["In", 0.2492, 0.4991, 0.0038], ["Ga", 0.4711, 0.2507, 0.9911], ["In", 0.8049, 0.9518, 0.9993], ["Ga", 0.5232, 0.7086, 0.0102], ["In", 0.7581, 0.4733, 0.9991], ["O", 0.0997, 0.0227, 0.7792], ["O", 0.3804, 0.3327, 0.8585], ["O", 0.7009, 0.9192, 0.7768], ["Si", 0.4668, 0.0144, 0.6453], ["Si", 0.4735, 0.6283, 0.7578], ["O", 0.1212, 0.6587, 0.4528], ["Si", 0.2984, 0.2178, 0.851], ["Si", 0.3637, 0.6239, 0.6677], ["O", 0.1521, 0.8632, 0.5704], ["Si", 0.0154, 0.1567, 0.505], ["O", 0.2988, 0.3758, 0.5362], ["Ti", 0.7504, 0.0369, 0.4878], ["O", 0.7522, 0.3895, 0.777], ["O", 0.6973, 0.6559, 0.5399], ["Si", 0.5143, 0.3703, 0.8699], ["Ti", 0.5329, 0.6997, 0.5492], ["O", 0.6632, 0.6047, 0.4572], ["O", 0.5231, 0.8888, 0.8268], ["Ti", 0.7824, 0.3956, 0.6483], ["O", 0.5215, 0.8888, 0.6613], ["O", 0.461, 0.5542, 0.5467], ["O", 0.1938, 0.9364, 0.9431], ["O", 0.3833, 0.1025, 0.8509], ["Si", 0.2381, 0.8742, 0.9022], ["O", 0.4678, 0.0375, 0.52], ["O", 0.566, 0.6104, 0.969], ["O", 0.992, 0.0799, 0.8407], ["O", 0.1353, 0.5043, 0.8821], ["Ti", 0.0041, 0.1528, 0.7918], ["Ti", 0.207, 0.2561, 0.9397], ["Ti", 0.9921, 0.6418, 0.7957], ["O", 0.1973, 0.2167, 0.8858], ["O", 0.73, 0.9883, 0.5388], ["O", 0.1092, 0.1699, 0.9763], ["Si", 0.2378, 0.2615, 0.7597], ["Ti", 0.1888, 0.075, 0.6228], ["O", 0.0018, 0.7985, 0.8063], ["O", 0.4786, 0.4259, 0.4792], ["O", 0.7755, 0.1732, 0.9219], ["O", 0.262, 0.4016, 0.7537], ["O", 0.7072, 0.0865, 0.7184], ["O", 0.1376, 0.6461, 0.7305], ["Ti", 0.7645, 0.5321, 0.4955], ["O", 0.3008, 0.5574, 0.4878], ["Ti", 0.0314, 0.2606, 0.6896], ["Si", 0.8301, 0.6697, 0.6494], ["O", 0.0881, 0.114, 0.4627], ["O", 0.194, 0.4102, 0.9514], ["O", 0.9002, 0.2841, 0.646], ["O", 0.9382, 0.7595, 0.6624], ["O", 0.5842, 0.7887, 0.5922], ["O", 0.913, 0.3329, 0.7227], ["O", 0.5322, 0.7588, 0.759], ["Ti", 0.066, 0.9421, 0.8241], ["O", 0.1504, 0.1581, 0.6636], ["O", 0.8183, 0.5416, 0.6708], ["O", 0.5336, 0.7847, 0.5026], ["Si", 0.1664, 0.4719, 0.6376], ["Ti", 0.8416, 0.3209, 0.9288], ["O", 0.3669, 0.6148, 0.791], ["Si", 0.8881, 0.4043, 0.7644], ["Ti", 0.791, 0.1568, 0.6745], ["Si", 0.8331, 0.6858, 0.5558], ["O", 0.3886, 0.6025, 0.717], ["O", 0.9043, 0.3358, 0.9811], ["Ti", 0.1897, 0.5935, 0.9234], ["O", 0.3615, 0.2128, 0.4799], ["Si", 0.23, 0.7808, 0.5409], ["O", 0.8921, 0.6128, 0.5175], ["O", 0.1581, 0.6582, 0.5359], ["O", 0.0911, 0.5918, 0.643], ["O", 0.345, 0.5909, 0.9445], ["O", 0.4378, 0.4104, 0.9777], ["Si", 0.5612, 0.8889, 0.7791], ["Ti", 0.0047, 0.9235, 0.571], ["O", 0.8646, 0.9101, 0.7225], ["O", 0.9438, 0.3578, 0.8881], ["O", 0.3424, 0.1981, 0.9568], ["O", 0.8784, 0.173, 0.4891], ["O", 0.9146, 0.5454, 0.7594], ["O", 0.0874, 0.2634, 0.5266], ["Ti", 0.4946, 0.1926, 0.5056], ["O", 0.5557, 0.2799, 0.7593], ["Si", 0.19, 0.3087, 0.5598], ["Si", 0.4701, 0.5191, 0.947], ["O", 0.0785, 0.4695, 0.4873], ["O", 0.1001, 0.8807, 0.6935], ["Ti", 0.2377, 0.5547, 0.7641], ["O", 0.8527, 0.4413, 0.4572], ["Si", 0.6114, 0.3971, 0.7801], ["O", 0.1863, 0.9289, 0.8601], ["O", 0.5301, 0.2913, 0.5494], ["O", 0.0268, 0.988, 0.6212], ["Ti", 0.4168, 0.8936, 0.504], ["Ti", 0.0177, 0.4456, 0.8502], ["Si", 0.6625, 0.3341, 0.5625], ["O", 0.4954, 0.9989, 0.7571], ["O", 0.3058, 0.5073, 0.6465], ["O", 0.4901, 0.6582, 0.6486], ["O", 0.9714, 0.3419, 0.8014], ["O", 0.3288, 0.0028, 0.6337], ["O", 0.0081, 0.0442, 0.5357], ["O", 0.5406, 0.0527, 0.6043], ["O", 0.5929, 0.0339, 0.9004], ["O", 0.223, 0.2335, 0.8089], ["O", 0.8459, 0.6347, 0.6013], ["Ti", 0.1142, 0.715, 0.6807], ["Ti", 0.9632, 0.933, 0.6792], ["O", 0.7083, 0.7434, 0.6574], ["O", 0.1112, 0.6309, 0.9731], ["Ti", 0.4961, 0.145, 0.7336], ["O", 0.9407, 0.1036, 0.6903], ["O", 0.5685, 0.5228, 0.76], ["O", 0.382, 0.8858, 0.9], ["O", 0.902, 0.8308, 0.971], ["Si", 0.7851, 0.0014, 0.7487], ["O", 0.4892, 0.1152, 0.6792], ["O", 0.6941, 0.2899, 0.6745], ["O", 0.5094, 0.4803, 0.9017], ["O", 0.1473, 0.4058, 0.5935], ["O", 0.6457, 0.1779, 0.4789], ["O", 0.3426, 0.1852, 0.7406], ["O", 0.1251, 0.5487, 0.8042], ["O", 0.6909, 0.4156, 0.6018], ["O", 0.7161, 0.4039, 0.5228], ["O", 0.1976, 0.7365, 0.9011], ["O", 0.5915, 0.1706, 0.9676], ["Si", 0.1599, 0.5828, 0.4929], ["O", 0.2686, 0.7296, 0.6648], ["O", 0.866, 0.0955, 0.7737], ["O", 0.9281, 0.5734, 0.8412], ["O", 0.7372, 0.4325, 0.9381], ["O", 0.6397, 0.9602, 0.4579], ["O", 0.7302, 0.2097, 0.5719], ["O", 0.3688, 0.7872, 0.5536], ["Si", 0.5765, 0.7709, 0.6412], ["Si", 0.3877, 0.4717, 0.5147], ["Ti", 0.472, 0.9795, 0.8687], ["O", 0.2468, 0.8452, 0.4963], ["O", 0.5805, 0.2614, 0.8913], ["O", 0.2221, 0.185, 0.5825], ["O", 0.107, 0.2284, 0.7429], ["O", 0.7744, 0.0424, 0.6341], ["O", 0.8669, 0.9352, 0.4589], ["Si", 0.6327, 0.1588, 0.9207], ["O", 0.1197, 0.3833, 0.6731], ["Ti", 0.69, 0.0637, 0.5875], ["O", 0.5799, 0.4072, 0.8285], ["O", 0.8901, 0.8168, 0.5581], ["O", 0.3964, 0.9045, 0.4473]]}, "structure_after_r2scan": {"lattice_angstrom": [[11.355, 0.0, 0.0], [0.0, 11.355, 0.0], [0.0, 0.0, 32.689]], "sites_fractional": [["Ga", 0.9843, 0.0116, 0.4287], ["In", 0.234, 0.2234, 0.4363], ["Ga", 0.0007, 0.5029, 0.4379], ["In", 0.2523, 0.7832, 0.4336], ["Ga", 0.5116, 0.9854, 0.4194], ["In", 0.7671, 0.2832, 0.4427], ["Ga", 0.5304, 0.5216, 0.4348], ["In", 0.7551, 0.7794, 0.4338], ["P", 0.1148, 0.371, 0.3941], ["P", 0.3933, 0.1334, 0.389], ["P", 0.1108, 0.8918, 0.3889], ["P", 0.39, 0.6367, 0.3955], ["P", 0.6217, 0.3796, 0.3919], ["P", 0.876, 0.1466, 0.39], ["P", 0.6227, 0.8617, 0.3798], ["P", 0.8959, 0.6398, 0.3941], ["Ga", 0.003, 0.2545, 0.3467], ["In", 0.2562, 0.0078, 0.3464], ["Ga", 0.0044, 0.7552, 0.3474], ["In", 0.2546, 0.5028, 0.3514], ["Ga", 0.5062, 0.2586, 0.347], ["In", 0.7567, 0.0087, 0.3459], ["Ga", 0.4937, 0.7406, 0.3446], ["In", 0.7579, 0.5093, 0.3501], ["P", 0.1144, 0.125, 0.3039], ["P", 0.3856, 0.375, 0.3039], ["P", 0.1144, 0.625, 0.3039], ["P", 0.3856, 0.875, 0.3039], ["P", 0.6144, 0.125, 0.3039], ["P", 0.8856, 0.375, 0.3039], ["P", 0.6144, 0.625, 0.3039], ["P", 0.8856, 0.875, 0.3039], ["Ga", 0.0, 0.0, 0.2605], ["In", 0.25, 0.25, 0.2605], ["Ga", 0.0, 0.5, 0.2605], ["In", 0.25, 0.75, 0.2605], ["Ga", 0.5, 0.0, 0.2605], ["In", 0.75, 0.25, 0.2605], ["Ga", 0.5, 0.5, 0.2605], ["In", 0.75, 0.75, 0.2605], ["P", 0.1144, 0.375, 0.2171], ["P", 0.3856, 0.125, 0.2171], ["P", 0.1144, 0.875, 0.2171], ["P", 0.3856, 0.625, 0.2171], ["P", 0.6144, 0.375, 0.2171], ["P", 0.8856, 0.125, 0.2171], ["P", 0.6144, 0.875, 0.2171], ["P", 0.8856, 0.625, 0.2171], ["Ga", 0.0, 0.25, 0.1737], ["In", 0.25, 0.0, 0.1737], ["Ga", 0.0, 0.75, 0.1737], ["In", 0.25, 0.5, 0.1737], ["Ga", 0.5, 0.25, 0.1737], ["In", 0.75, 0.0, 0.1737], ["Ga", 0.5, 0.75, 0.1737], ["In", 0.75, 0.5, 0.1737], ["P", 0.1144, 0.125, 0.1303], ["P", 0.3856, 0.375, 0.1303], ["P", 0.1144, 0.625, 0.1303], ["P", 0.3856, 0.875, 0.1303], ["P", 0.6144, 0.125, 0.1303], ["P", 0.8856, 0.375, 0.1303], ["P", 0.6144, 0.625, 0.1303], ["P", 0.8856, 0.875, 0.1303], ["Ga", 0.0043, 0.9938, 0.0878], ["In", 0.2564, 0.2435, 0.0878], ["Ga", 0.997, 0.5016, 0.0884], ["In", 0.2443, 0.7583, 0.0875], ["Ga", 0.4979, 0.0001, 0.0856], ["In", 0.7453, 0.2516, 0.086], ["Ga", 0.5064, 0.4927, 0.0878], ["In", 0.7541, 0.7432, 0.0856], ["P", 0.1167, 0.3764, 0.0497], ["P", 0.3822, 0.1187, 0.041], ["P", 0.1155, 0.8786, 0.0411], ["P", 0.3766, 0.6178, 0.0489], ["P", 0.6059, 0.367, 0.042], ["P", 0.8812, 0.1111, 0.0458], ["P", 0.6173, 0.8704, 0.0374], ["P", 0.8861, 0.6144, 0.0405], ["Ga", 0.0003, 0.2473, 0.0118], ["In", 0.2241, 0.0292, 0.994], ["Ga", 0.0077, 0.7414, 0.9988], ["In", 0.2439, 0.4991, 0.0026], ["Ga", 0.4654, 0.2525, 0.9905], ["In", 0.802, 0.9486, 0.0005], ["Ga", 0.518, 0.7087, 0.0101], ["In", 0.7547, 0.4751, 0.9988], ["O", 0.0809, 0.0289, 0.7799], ["O", 0.3665, 0.341, 0.8571], ["O", 0.6888, 0.9267, 0.7736], ["Si", 0.4573, 0.0262, 0.6444], ["Si", 0.4597, 0.6388, 0.755], ["O", 0.1191, 0.669, 0.4531], ["Si", 0.2867, 0.2243, 0.8499], ["Si", 0.3565, 0.6341, 0.6646], ["O", 0.1466, 0.8654, 0.5719], ["Si", 0.0141, 0.1608, 0.5042], ["O", 0.2944, 0.3862, 0.5354], ["Ti", 0.7474, 0.043, 0.4873], ["O", 0.7391, 0.3976, 0.776], ["O", 0.694, 0.6679, 0.5382], ["Si", 0.5005, 0.3777, 0.8689], ["Ti", 0.5298, 0.7089, 0.5482], ["O", 0.6641, 0.6091, 0.4568], ["O", 0.5115, 0.896, 0.8238], ["Ti", 0.7736, 0.4098, 0.6497], ["O", 0.5103, 0.8997, 0.66], ["O", 0.4578, 0.5633, 0.5462], ["O", 0.1871, 0.9375, 0.9431], ["O", 0.3724, 0.11, 0.8477], ["Si", 0.228, 0.8776, 0.9014], ["O", 0.4639, 0.0448, 0.5211], ["O", 0.5608, 0.6114, 0.9687], ["O", 0.977, 0.0942, 0.8409], ["O", 0.135, 0.506, 0.8796], ["Ti", 0.9901, 0.1612, 0.7907], ["Ti", 0.1976, 0.2574, 0.9394], ["Ti", 0.9635, 0.655, 0.8034], ["O", 0.1891, 0.2168, 0.8855], ["O", 0.7263, 0.9958, 0.5388], ["O", 0.1018, 0.1704, 0.9761], ["Si", 0.2213, 0.274, 0.7597], ["Ti", 0.1804, 0.0914, 0.6229], ["O", 0.9695, 0.8138, 0.8121], ["O", 0.4778, 0.4343, 0.4791], ["O", 0.7637, 0.181, 0.9178], ["O", 0.2409, 0.415, 0.7548], ["O", 0.6995, 0.0943, 0.7159], ["O", 0.132, 0.6514, 0.7238], ["Ti", 0.7646, 0.5361, 0.4956], ["O", 0.2996, 0.5659, 0.4864], ["Ti", 0.0195, 0.2773, 0.6886], ["Si", 0.8194, 0.6835, 0.6493], ["O", 0.0856, 0.1164, 0.4621], ["O", 0.1866, 0.4121, 0.9497], ["O", 0.891, 0.2988, 0.6457], ["O", 0.9288, 0.7745, 0.6603], ["O", 0.5815, 0.8022, 0.5907], ["O", 0.9061, 0.356, 0.7224], ["O", 0.519, 0.7694, 0.7555], ["Ti", 0.0456, 0.9535, 0.8263], ["O", 0.1403, 0.1761, 0.6632], ["O", 0.8105, 0.5571, 0.672], ["O", 0.5278, 0.7925, 0.5014], ["Si", 0.1568, 0.4843, 0.6348], ["Ti", 0.8349, 0.323, 0.9289], ["O", 0.3503, 0.6313, 0.7872], ["Si", 0.8754, 0.4196, 0.7652], ["Ti", 0.781, 0.1673, 0.673], ["Si", 0.828, 0.6941, 0.5556], ["O", 0.3834, 0.6098, 0.7131], ["O", 0.8926, 0.3323, 0.9821], ["Ti", 0.1842, 0.5957, 0.9225], ["O", 0.3615, 0.2225, 0.4799], ["Si", 0.2263, 0.7872, 0.5413], ["O", 0.8902, 0.6163, 0.5192], ["O", 0.1584, 0.6629, 0.5359], ["O", 0.0826, 0.6059, 0.6381], ["O", 0.3379, 0.5951, 0.9451], ["O", 0.4318, 0.4123, 0.9766], ["Si", 0.5486, 0.8984, 0.7761], ["Ti", 0.0017, 0.9304, 0.5712], ["O", 0.8614, 0.9221, 0.7223], ["O", 0.9471, 0.3566, 0.8907], ["O", 0.3331, 0.2008, 0.9571], ["O", 0.8769, 0.1765, 0.4891], ["O", 0.8945, 0.5628, 0.7642], ["O", 0.0853, 0.2696, 0.5248], ["Ti", 0.4931, 0.1996, 0.5064], ["O", 0.5425, 0.2907, 0.7579], ["Si", 0.1851, 0.3188, 0.5582], ["Si", 0.4633, 0.5229, 0.9466], ["O", 0.078, 0.4767, 0.4871], ["O", 0.0941, 0.8925, 0.6915], ["Ti", 0.2176, 0.5705, 0.7631], ["O", 0.8517, 0.4434, 0.4582], ["Si", 0.5983, 0.4069, 0.7793], ["O", 0.1689, 0.9342, 0.8605], ["O", 0.5231, 0.3015, 0.5504], ["O", 0.0225, 0.0017, 0.6206], ["Ti", 0.4114, 0.9024, 0.5042], ["Ti", 0.0097, 0.4474, 0.8519], ["Si", 0.655, 0.3438, 0.5638], ["O", 0.4832, 0.0104, 0.755], ["O", 0.2963, 0.5183, 0.6436], ["O", 0.4825, 0.6691, 0.645], ["O", 0.9592, 0.3559, 0.8016], ["O", 0.3184, 0.0159, 0.6336], ["O", 0.0101, 0.0491, 0.5353], ["O", 0.5324, 0.0643, 0.6038], ["O", 0.5815, 0.0405, 0.8971], ["O", 0.208, 0.2424, 0.8085], ["O", 0.8331, 0.6449, 0.6015], ["Ti", 0.1086, 0.7269, 0.6761], ["Ti", 0.957, 0.945, 0.6782], ["O", 0.6981, 0.7573, 0.6577], ["O", 0.1066, 0.6318, 0.9721], ["Ti", 0.4788, 0.1577, 0.7326], ["O", 0.9311, 0.1182, 0.6892], ["O", 0.5539, 0.5331, 0.7602], ["O", 0.371, 0.8919, 0.8971], ["O", 0.8972, 0.8281, 0.9718], ["Si", 0.7749, 0.0103, 0.747], ["O", 0.4787, 0.128, 0.6783], ["O", 0.6868, 0.3027, 0.6758], ["O", 0.4986, 0.4876, 0.9005], ["O", 0.1379, 0.4152, 0.5915], ["O", 0.644, 0.1896, 0.4809], ["O", 0.3263, 0.1993, 0.7398], ["O", 0.1061, 0.5786, 0.8033], ["O", 0.6812, 0.4256, 0.6033], ["O", 0.7105, 0.4132, 0.5244], ["O", 0.1907, 0.7389, 0.8999], ["O", 0.5831, 0.1719, 0.9655], ["Si", 0.1587, 0.5909, 0.4922], ["O", 0.2632, 0.7416, 0.6612], ["O", 0.8501, 0.1064, 0.7735], ["O", 0.9146, 0.5745, 0.8481], ["O", 0.7346, 0.4381, 0.9369], ["O", 0.6313, 0.9781, 0.4586], ["O", 0.7231, 0.2195, 0.573], ["O", 0.3654, 0.7949, 0.5538], ["Si", 0.568, 0.7834, 0.6395], ["Si", 0.3854, 0.4805, 0.5138], ["Ti", 0.4604, 0.9863, 0.8658], ["O", 0.241, 0.8551, 0.4973], ["O", 0.5634, 0.2682, 0.8908], ["O", 0.2176, 0.1968, 0.5819], ["O", 0.0919, 0.2374, 0.7426], ["O", 0.7674, 0.0512, 0.6329], ["O", 0.8609, 0.9364, 0.4583], ["Si", 0.6211, 0.1645, 0.9181], ["O", 0.108, 0.4, 0.6714], ["Ti", 0.6823, 0.0716, 0.5865], ["O", 0.5679, 0.4134, 0.8277], ["O", 0.8865, 0.8246, 0.5579], ["O", 0.3905, 0.9128, 0.4477]]}, "definitions": "The barrier for holes is the channel's valence edge less the insulator's, and that for electrons is the insulator's conduction edge less the channel's. By our own rule, the glass's valence edge passes over one filled level for every 20 anions, which in oxides usually puts it 0.2 to 0.7 eV under the highest, and with nitrogen can put it further. Its conduction edge passes over up to as many empty levels that are spread over fewer than ten atoms.", "run_times": ["r²SCAN and HSE06 on the channel's crystal in our DFT code (8 atoms): 85 s on 16 vCPUs (Intel Xeon).", "melt, quench and vibrations of the glass with PET-MAD, 6 runs (108 atoms): 1,523 to 1,794 s each on 4 vCPUs (AMD EPYC).", "r²SCAN relaxation of the glass in our DFT code, 6 runs (108 atoms): 120 to 545 s each on 16 vCPUs (AMD EPYC, Intel Xeon).", "levels of the glass in our DFT code, once with HSE06 and twice with dielectric-dependent PBE0, 6 runs (108 atoms): 301 to 599 s each on 16 vCPUs (AMD EPYC, Intel Xeon).", "melt and quench of the insulator on the channel with PET-MAD, 10 runs (238 atoms): 766 to 1,601 s each on 16 vCPUs (AMD EPYC, Intel Xeon).", "r²SCAN relaxation of the stack in our DFT code, 10 runs (238 atoms): 201 to 669 s each on 16 vCPUs (AMD EPYC, Intel Xeon)."]}